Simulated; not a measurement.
{"formula": "Rb2Re3Se6", "space_group": "C2/c", "property": "refractive index and optical absorption", "method": {"name": "r²SCAN+rVV10 by independent particles, moved to HSE06's gap, without excitons, local fields, phonons or spin–orbit coupling", "program": "dft", "known_error": "In our tests on 54 crystals with direct gaps over 1.2 eV, it missed the refractive index measured below the gap by 3% on average, while Abbe numbers were about a quarter too high, and absorption near the edge was often only half the measured."}, "notes": ["If p, d or f levels of Re form a band edge, spin–orbit coupling mixes them, which can brighten a weak or forbidden transition, though not one that parity forbids, and can shrink the spread between polarisations.", "The onsets share the error of HSE06's gap. In our tests on 150 semiconductors to which it gave 1 to 4 eV, HSE06 missed the measured gap by 0.3 eV on average, and was up to about 1 eV too narrow in ionic ones.", "Coordinates of k are in the reciprocal axes of the conventional cell.", "The remaining notes are on the crystal's structure and ground state.", "The gap in r²SCAN+rVV10 is typically 20 to 30% too narrow, by our tests."], "caution": "Some of these results are doubtful; see the notes after them.", "values": {"refractive_index_at_long_wavelengths": 2.88, "electronic_permittivity": 8.31, "refractive_index_at_589_nm": 3.31, "refractive_index_at_589_nm_by_polarisation": {"perpendicular to the bc plane": 3.25, "along b": 3.32, "along c": 3.36}, "birefringence_at_long_wavelengths": 0.079, "birefringence_at_589_nm": 0.114, "abbe_number": null, "onset_of_direct_absorption_at_1_per_μm_eV": 2.12, "onset_above_band_gap_eV": 0.28, "onset_of_direct_absorption_at_10_per_μm_eV": 2.65, "direct_absorption_at_589_nm_per_μm": 0.89, "efficiency_of_an_ideal_solar_cell_0.5_μm_thick_by_direct_absorption_percent": 19.5}, "structure": {"cell": {"a": 17.619, "b": 10.094, "c": 12.435, "beta": 91.3}, "sites": [["Rb", "4e", 0, 0.1258, 0.25], ["Rb", "4e", 0, 0.7241, 0.25], ["Rb", "8f", 0.1096, 0.2456, 0.0187], ["Re", "8f", 0.1604, 0.3433, 0.4765], ["Re", "8f", 0.2096, 0.1737, 0.6228], ["Re", "8f", 0.2114, 0.111, 0.4163], ["Se", "8f", 0.0339, 0.4634, 0.4207], ["Se", "8f", 0.0866, 0.1299, 0.5168], ["Se", "8f", 0.1502, 0.0774, 0.7978], ["Se", "8f", 0.163, 0.4035, 0.6727], ["Se", "8f", 0.1672, 0.2826, 0.2799], ["Se", "8f", 0.24, 0.4539, 0.9376]], "relaxed_in": "r²SCAN+rVV10", "starting_structure": "a calculated one from the Materials Project"}, "ground_state": {"method": "r²SCAN+rVV10", "program": "dft", "energy_above_hull_meV_per_atom": 0, "magnetic_order": "none"}, "notes_on_the_results": {"notes": ["Every transition is moved up by 0.54 eV, which makes the least direct gap 1.84 eV, as in HSE06. That is also its band gap.", "The transition across r²SCAN+rVV10's least direct gap, at the zone-boundary point k = (1, 0, 0), is weak: its Kane energy 2|p|²/m is 0.14 eV, as a mean over polarisations. The first transition at that point whose mean Kane energy is 1 eV or more lies 1.07 eV higher.", "Some polarisation reaches 1 per μm at 1.89 eV, and at 2.30 eV all of them do, a spread of 0.41 eV. The first polarisation lies at 44° from c and the last at 24° from c, 68° apart.", "Up to 9 eV, the mean ε₂, smoothed by 0.1 eV, has peaks of 10 at 3.7 eV and 11 at 5.3 eV.", "Light of 589 nm lies above the direct gap, so the index there is the real part of a complex one, which we haven't tested and which can change fast with the wavelength. The mean index rises by 0.4840 from 656 to 486 nm, for an Abbe number of 4.8, which doesn't count, since the crystal absorbs at or near those wavelengths.", "Sunlight (AM1.5G) offers 18.5 mA/cm² above the band gap of 1.84 eV, of which a film 500 nm thick on a mirror, with no reflection at its front, absorbs 13.8. With only the radiative loss of a perfect absorber with that gap, a film's efficiency would be 19.5%.", "Spin–orbit coupling, which is left out, narrows the least direct gap by 0.06 eV, and may move the onsets by as much."]}, "run_times": {"this_property": ["HSE06 single point with band energies (44 atoms, 6 k-points, bands at 4 k-points): 81 s on 32 vCPUs (AMD EPYC).", "r²SCAN+rVV10 single point with independent-particle optics (44 atoms, 18 k-points, 578 bands, k·p interpolation between the k-points): 4.5 min on 16 vCPUs (Intel Xeon).", "r²SCAN+rVV10 single point with independent-particle optics (44 atoms, 18 k-points, 1 k-point for the optics, 125 empty bands): 93 s on 16 vCPUs (Intel Xeon).", "Together these used 2.3 vCPU-hours."]}}